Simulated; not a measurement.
{"material": "amorphous In₆₂Zn₂₄Al₉Ga₅ oxide", "family": "amorphous oxide semiconductors", "design": {"base": "In", "second": "Ga", "second_percent": 5, "third": "Zn", "third_percent": 24, "fourth": "Al", "fourth_percent": 9}, "nominal_atomic_percent": {"Al": 3.78, "Ga": 2.1, "In": 26.05, "O": 57.98, "Zn": 10.08}, "method": "One cell of this glass, which learned potentials quenched from the melt and DFT then relaxed. One cell's values scatter about the glass's. Springs kept the hot anions from pairing. So fast a quench leaves more disorder than a real glass has, and the composition may really crystallise or unmix. VASP then calculated the cells in r²SCAN+rVV10 at one k-point, without spin. A cell counts as relaxed if no force is over 0.15 eV/Å. A learned potential proposes how the ions follow a strain or a field, and directions in which it slides are pinned. That can leave one cell's modulus a fifth too high. The moduli are Voigt's averages, an upper bound. Neighbours are counted within 1.32 times the cation's usual distance to its three nearest anions, and their means are over the cations. The mean bond length averages each kind of bond's median. The formation energy is from the elements' crystals and molecules, whose runs had their own cutoff and k-meshes, with no correction. The electrons' responses are plain r²SCAN's. ε∞ is from our DFT code, by perturbation theory on a 3×3×3 mesh, with the cells as VASP had relaxed them. The ions' part of κ is VASP's, with Born charges from a finite field at one k-point. The spectrum is VASP's, of independent electrons on a 3×3×3 mesh, with the empty bands raised by HSE06's shift. Tauc's line is fitted where α is 30,000 to 200,000 per cm, and no gap is given where it ends well below the cells' lowest transitions. The index is at 633 nm, from our DFT code's ε∞, with that spectrum's dispersion.", "check_against_measurements": {"summary": "Against measurements on dense films and bulk glasses of oxides and oxynitrides, this method's mean error, and its root-mean-square error in a change, were: density 1% low and 5% (45 cases); Young's modulus 18% low and 21% (29 cases); index 1% high and 3% (34 cases); dielectric constant κ 3% low and 37% (76 cases); Tauc gap 13% low and 23% (31 cases, and 1 with no value). Over amorphous materials of all sorts, they were 1% high and 2% for 50 bond lengths, and 1% high and 13% for 53 coordination numbers. No formation energy or thermal conductivity was compared. Those cases had ε∞ from VASP's finite field at one k-point, so the index and κ with our DFT code's ε∞ haven't been compared with measurements.", "properties": {"density": {"bar": "met", "least_change_taken_as_resolved": "12%"}, "Young's modulus": {"bar": "missed, with an error in a change of 21% (23% among films), against a bar of 11% and 64% for predicting no change", "least_change_taken_as_resolved": "26%"}, "refractive index": {"bar": "missed, with an error in a change of 4.1% among films, against a bar of 3.5% and 19% for predicting no change", "least_change_taken_as_resolved": "7%"}, "dielectric constant κ": {"bar": "missed, with an error in a change of 37% (45% among films), against a bar of 15% and 90% for predicting no change", "least_change_taken_as_resolved": "57%"}, "mean bond length": {"bar": "missed, with an error in a change of 2.7% among films, against a bar of 2% and 22% for predicting no change", "least_change_taken_as_resolved": "4%"}, "mean coordination number": {"bar": "missed, with an error in a change of 13% (15% among films), against a bar of 10% and 69% for predicting no change", "least_change_taken_as_resolved": "17%"}}}, "atoms_in_the_cell": {"Al": 4, "Ga": 2, "In": 26, "O": 58, "Zn": 10}, "density_g_per_cm3": 6.299, "youngs_modulus_gpa": 109.21, "mean_coordination": 5.119, "mean_bond_length_angstrom": 2.086, "formation_energy_ev_per_atom": -1.901, "static_dielectric_constant": 14.927, "refractive_index": 2.12, "bulk_modulus_gpa": 105.931, "shear_modulus_gpa": 41.113, "electronic_dielectric_constant": 4.249, "hse06_gap_between_levels_at_gamma_ev": 2.342, "failures": [], "structure_from_the_learned_potential": {"cubic_cell_side_angstrom": 10.866, "positions_angstrom": {"Al": [[9.099, 4.622, 8.898], [8.995, 4.225, 1.062], [3.599, 5.867, 2.328], [1.862, 1.987, 1.956]], "Ga": [[0.81, 1.321, 4.949], [1.424, 0.339, 8.084]], "In": [[6.732, 10.435, 7.457], [0.45, 6.462, 3.168], [9.221, 3.331, 4.258], [10.201, 9.732, 2.532], [5.603, 8.354, 4.578], [2.826, 6.37, 5.424], [1.099, 5.172, 10.7], [3.766, 3.567, 10.855], [6.251, 3.014, 5.908], [9.349, 6.965, 0.307], [1.672, 9.977, 0.058], [0.889, 7.969, 8.415], [7.781, 1.56, 1.26], [3.989, 7.837, 0.315], [3.772, 8.655, 7.673], [7.278, 0.317, 4.36], [2.639, 9.134, 3.124], [4.775, 0.616, 2.24], [6.963, 9.128, 1.61], [3.971, 5.337, 8.241], [1.119, 3.529, 7.399], [3.872, 0.616, 5.44], [0.045, 2.011, 10.533], [4.54, 0.346, 10.102], [9.037, 10.122, 9.596], [8.155, 6.322, 3.742]], "O": [[5.165, 4.954, 10.018], [1.736, 9.59, 7.184], [10.036, 5.288, 4.444], [6.046, 7.624, 0.224], [3.045, 0.22, 3.539], [0.17, 10.544, 4.431], [10.588, 2.583, 5.81], [7.431, 3.501, 0.375], [2.478, 0.606, 9.582], [2.518, 4.419, 6.187], [7.247, 4.353, 4.325], [5.573, 4.362, 7.264], [9.725, 7.812, 3.305], [2.73, 8.45, 9.657], [10.41, 4.898, 7.736], [9.32, 2.934, 2.23], [2.383, 5.351, 3.497], [7.814, 8.757, 8.501], [2.082, 1.28, 6.383], [6.785, 7.64, 3.061], [5.058, 10.03, 8.531], [4.858, 6.477, 5.12], [4.08, 9.336, 5.665], [2.366, 4.273, 9.139], [8.592, 0.318, 7.826], [1.067, 8.796, 1.754], [0.822, 0.699, 1.276], [6.448, 1.808, 2.887], [9.142, 0.993, 10.691], [2.553, 6.883, 7.441], [7.965, 6.595, 5.946], [4.932, 4.786, 2.011], [4.502, 2.716, 4.599], [0.285, 1.849, 8.421], [1.433, 2.444, 3.604], [8.882, 8.942, 0.577], [10.603, 5.541, 1.439], [6.256, 0.067, 0.608], [2.905, 5.928, 0.684], [0.164, 6.862, 9.943], [8.069, 3.407, 8.15], [8.091, 5.713, 1.582], [9.968, 3.989, 10.353], [1.612, 7.815, 4.471], [1.514, 3.224, 0.666], [5.001, 2.282, 9.724], [7.262, 9.431, 5.64], [10.41, 7.852, 6.73], [8.221, 6.005, 9.581], [3.915, 7.605, 2.511], [5.272, 7.084, 7.976], [8.072, 1.96, 5.396], [0.233, 9.899, 9.331], [5.777, 0.942, 6.163], [8.401, 10.705, 2.632], [3.583, 2.1, 1.513], [3.69, 9.961, 0.906], [5.752, 10.05, 3.331]], "Zn": [[0.576, 9.075, 5.615], [9.164, 2.016, 7.226], [9.854, 5.97, 6.275], [6.327, 5.469, 0.712], [8.519, 8.337, 6.691], [5.787, 3.594, 3.188], [2.791, 3.566, 4.452], [6.223, 6.024, 6.484], [6.744, 7.297, 9.241], [6.52, 3.436, 9.382]]}}, "structure_relaxed_by_dft": {"cubic_cell_side_angstrom": 10.827, "positions_angstrom": {"Al": [[9.068, 4.599, 8.845], [8.971, 4.214, 1.051], [3.583, 5.836, 2.328], [1.837, 1.964, 1.957]], "Ga": [[0.826, 1.318, 4.933], [1.409, 0.333, 8.064]], "In": [[6.702, 10.39, 7.443], [0.46, 6.474, 3.124], [9.221, 3.319, 4.234], [10.178, 9.727, 2.494], [5.58, 8.3, 4.556], [2.804, 6.353, 5.401], [1.08, 5.142, 10.653], [3.758, 3.594, 0.026], [6.267, 3.004, 5.897], [9.3, 6.946, 0.302], [1.662, 9.911, 0.069], [0.875, 7.936, 8.381], [7.736, 1.566, 1.243], [3.986, 7.794, 0.312], [3.752, 8.622, 7.636], [7.264, 0.303, 4.348], [2.655, 9.111, 3.12], [4.752, 0.624, 2.249], [6.944, 9.102, 1.605], [3.933, 5.304, 8.185], [1.135, 3.499, 7.375], [3.872, 0.618, 5.438], [0.045, 1.989, 10.496], [4.505, 0.372, 10.08], [8.996, 10.08, 9.562], [8.146, 6.305, 3.726]], "O": [[5.13, 4.984, 9.972], [1.732, 9.559, 7.149], [10.026, 5.278, 4.408], [6.039, 7.604, 0.223], [3.008, 0.245, 3.546], [0.149, 10.518, 4.41], [10.572, 2.595, 5.795], [7.395, 3.5, 0.353], [2.448, 0.615, 9.579], [2.548, 4.404, 6.193], [7.237, 4.341, 4.316], [5.559, 4.325, 7.265], [9.684, 7.809, 3.277], [2.725, 8.414, 9.623], [10.397, 4.881, 7.711], [9.288, 2.912, 2.209], [2.366, 5.328, 3.49], [7.762, 8.723, 8.484], [2.091, 1.295, 6.381], [6.766, 7.608, 3.041], [5.001, 10.027, 8.492], [4.837, 6.419, 5.088], [4.053, 9.292, 5.629], [2.347, 4.241, 9.115], [8.567, 0.31, 7.794], [1.076, 8.714, 1.759], [0.797, 0.654, 1.309], [6.425, 1.802, 2.881], [9.105, 0.986, 10.656], [2.522, 6.853, 7.416], [7.945, 6.554, 5.924], [4.893, 4.735, 1.977], [4.504, 2.704, 4.594], [0.265, 1.837, 8.39], [1.415, 2.461, 3.592], [8.867, 8.925, 0.581], [10.554, 5.508, 1.433], [6.225, 0.071, 0.593], [2.883, 5.894, 0.688], [0.16, 6.848, 9.919], [8.037, 3.395, 8.079], [8.061, 5.694, 1.579], [9.928, 3.969, 10.301], [1.605, 7.793, 4.449], [1.484, 3.198, 0.679], [4.963, 2.306, 9.69], [7.22, 9.38, 5.624], [10.368, 7.826, 6.707], [8.189, 5.979, 9.525], [3.914, 7.565, 2.514], [5.237, 7.06, 7.922], [8.074, 1.943, 5.362], [0.228, 9.861, 9.301], [5.773, 0.943, 6.156], [8.364, 10.672, 2.612], [3.553, 2.073, 1.488], [3.67, 9.913, 0.933], [5.715, 10.01, 3.331]], "Zn": [[0.563, 9.048, 5.583], [9.156, 1.999, 7.19], [9.847, 5.942, 6.241], [6.314, 5.442, 0.696], [8.477, 8.288, 6.682], [5.78, 3.595, 3.184], [2.801, 3.557, 4.441], [6.208, 5.985, 6.456], [6.697, 7.245, 9.196], [6.471, 3.46, 9.299]]}}, "run_times": ["r²SCAN response to a field in our DFT code, 4 runs (100 atoms): 26 to 29 s each on one H100."]}